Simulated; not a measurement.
{"formula": "Na2CrMoO4", "space_group": "P2/m", "property": "magnetic ground state among collinear orders", "method": {"name": "r²SCAN+U (U = 1 eV on Cr and 2.7 eV on Mo)", "program": "dft", "known_error": "On oxides and halides with a U in our tests, it told rightly whether a magnet has a net moment or is an antiferromagnet in 158 of 184, missed measured ordered moments by 0.3 μB on average, and gave an order to 10 of 11 that really have none. Its competing phases and elements may have used any of our builds. Put on one zero, their energies agreed within 0.13 meV per atom in nine of ten, but about one magnetic run in fifty ended in another state."}, "notes": ["The moments are spins alone, and a site's is that within a sphere whose radius is about 0.4 of its atom's shortest bond. That holds only a third to three quarters of a 4d or 5d ion's spin.", "The gap in r²SCAN+U may be too narrow, but a U on Mo or W can also open a gap in a crystal that is really a metal."], "caution": "Some of these results are doubtful; see the notes after them.", "values": {"magnetic_order": "antiferromagnetic", "kind_of_order_is_decided_in_this_method": true, "net_moment_μB_per_formula_unit": 0.0, "site_moments_μB": {"Cr": [2.47, -2.47], "Mo": [1.71, -1.71]}, "list_of_orders": [{"order": "the ground state's order (spins opposed in all of the Cr–Cr pairs at 3.11 Å, none at 5.41 Å, all at 5.57 Å, none at 6.38 Å and all at 6.40 Å)", "energy_meV_per_magnetic_atom": -62}, {"order": "spins opposed in all of the Cr–Cr pairs at 3.11 Å, none at 5.41 Å, none at 5.57 Å, all at 6.38 Å and none at 6.40 Å", "energy_meV_per_magnetic_atom": -61}, {"order": "spins opposed in all of the Cr–Cr pairs at 3.11 Å, half at 5.41 Å, half at 5.57 Å, half at 6.38 Å and all at 6.40 Å", "energy_meV_per_magnetic_atom": -60}, {"order": "spins opposed in all of the Cr–Cr pairs at 3.11 Å, half at 5.41 Å, none at 5.57 Å, all at 6.38 Å and half at 6.40 Å", "energy_meV_per_magnetic_atom": -60}, {"order": "Cr opposed to Mo", "energy_meV_per_magnetic_atom": -25}, {"order": "parallel spins", "energy_meV_per_magnetic_atom": 0}]}, "structure": {"cell": {"a": 5.397, "b": 3.039, "c": 5.622, "beta": 108.11}, "sites": [["Na", "1a", 0, 0, 0], ["Na", "1e", 0.5, 0.5, 0], ["Cr", "1f", 0, 0.5, 0.5], ["Mo", "1g", 0.5, 0, 0.5], ["O", "2m", 0.2213, 0, 0.7004], ["O", "2n", 0.2457, 0.5, 0.2908]], "relaxed_in": "r²SCAN+U (U = 1 eV on Cr and 2.7 eV on Mo)", "starting_structure": "a calculated one from the Alexandria database"}, "ground_state": {"method": "r²SCAN+U", "program": "dft", "energy_above_hull_meV_per_atom": 13}, "notes_on_the_results": {"notes": ["By their coarse meshes of k-points, the list's energies can be several meV off.", "Spins are opposed in all of the Cr–Cr pairs at 3.04 Å and in all of the Mo–Mo pairs at 3.04 Å. The spins form (011) layers 1.3 Å apart, two up and two down.", "This is the lowest state found from 15 collinear starts. The list's distances and energies, per Cr or Mo atom, are from rougher runs with fewer k-points, on the structure relaxed from parallel spins. With the two compared states relaxed and with the full k-points, this state lies 86 meV per Cr or Mo atom below parallel spins. The list leaves out further states, from −60 up.", "In its magnetic order, a distortion shifts atoms by up to 0.03 Å, which is averaged out in the structure that is given.", "A U works against bonds between atoms of Mo or W, and favours moments in their place. In our tests the U stretched the Mo–Mo pairs of four halides 0.6 to 0.7 Å beyond their measured lengths, which r²SCAN alone missed by 0.2 to 0.3. It stretched two other crystals' by 0.2, and left several as they were. In this crystal, atoms of Mo or W have moments, and their polyhedra share edges or faces. Not all such neighbours really bond. But if these do, their moments, their couplings and the gap may be false, and a form with shorter bonds may be more stable. An oxide may also seem much more stable than it is: of 36 with such moments, the U lowered the energy above the hull in 28, and by over 100 meV per atom in 11."]}}